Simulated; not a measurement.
{"reaction": "LaCl → La + Cl", "what": "Loss of Cl from lanthanum monochloride as a radical, in the gas", "about": "Each species is calculated as one uncharged molecule in vacuum, in its lowest form found, whatever its form in a real solid, liquid or vapour. Molecules are chosen to fill series, and some have never been made.", "series": ["Loss of Cl from MCl as a radical, in the gas", "Loss of X from LaX as a radical, in the gas", "Loss of Cl from LaClₙ as a radical, in the gas"], "method": {"program": "The DFT code, in Gaussian basis sets, with all electrons and scalar relativity (X2C).", "structures": "Shapes, conformers and spins were searched with the learned potential OrbMol-v2. The lowest few of each spin were then relaxed in PBE0-D3(BJ), which also gave the harmonic vibrations. That used x2c-TZVPPall on C and H, and the energies' basis on other atoms.", "energies": "Single points on those structures, each with a search for lower electronic states, in x2c-TZVPPall (quadruple zeta from K on) with added diffuse functions, and with no counterpoise correction. Open shells are unrestricted, and so is a singlet where that lowers it. Each species has the spin that is lowest in ωB97M-V, which is the main method. ωB97M(2) is a double hybrid. Its second-order term can fail badly for a partly filled d shell, above all in the first row.", "CCSD(T)": "On restricted Hartree–Fock orbitals, in x2c-TZVPPall, plus MP2's change on going to x2c-QZVPPall with added diffuse functions. Hf to Hg instead have cc-pwCVTZ-PP and cc-pwCVQZ-PP, with core potentials. The valence is correlated, with any shells just under it, and the rest is frozen. It isn't extrapolated to a complete basis.", "thermal_terms": "An ideal gas at 1 bar, of rigid rotors with PBE0-D3(BJ)'s unscaled harmonic vibrations. The entropy of modes under about 100 cm⁻¹ is damped by Grimme's formula. Only one conformer counts, so entropies and free energies of floppy molecules are rough. All the methods share these terms, and the spin–orbit shift.", "charges_and_bond_orders": "Intrinsic charges and spin populations come from the DFT code's own form of intrinsic atomic orbitals, and bond orders are Wiberg–Mayer indices in similar orbitals.", "spin_orbit_coupling": "Only degenerate radicals' first-order lowering is counted, from their PBE0 orbitals, or for a free atom from the DFT code's built-in PBE atom."}, "check_against_measurements": "This reaction counts as unchecked, as the check had too few cases like it. On 30 measured transition metals' bond enthalpies (nearly all to F, Cl or methyl, and none of them to Zr or Hf), ωB97M-V is off by a mean of 18 kJ/mol (4.8%), and passes the marks that were set beforehand.", "check_of_the_search": "Of 139 random reactions that were searched again, with 2.5 times the effort and other random starts, 0 of 263 species and 2 of 32 saddles came out over 4 kJ/mol lower. The largest fall in a barrier was 41 kJ/mol (13%). The reaction enthalpies moved by a mean of 0.1 kJ/mol (0.04%). That leaves out 1 whose repeat hadn't ended.", "doubts": ["La has a degenerate ground state, whose spin–orbit lowering (about 10 kJ/mol to first order) is treated only roughly, and may be missed in part or wholly. Every method shares that error.", "Some of these results are doubtful; see the notes after them."], "products_less_reactants": {"enthalpy_at_298_K_kJ_per_mol": {"ωB97M-V": 504.1, "PBE0-D3(BJ)": 501.5, "r²SCAN-D4": 507.6, "ωB97M(2)": 494.9, "CCSD(T)": 487.8}, "agreement": "The 5 values agree on its sign. They span 20 kJ/mol, or 4% of ωB97M-V's.", "its_parts_kJ_per_mol": {"ωB97M-V electronic energy": 517.2, "spin–orbit shift": -14.0, "PBE0-D3(BJ) zero-point energy": -2.0, "heating to 298 K": 2.8}, "PBE0-D3(BJ)_entropy_at_298_K_J_per_mol_K": 91, "ωB97M-V_Gibbs_energy_at_1_bar_kJ_per_mol": {"298 K": 477, "500 K": 458, "700 K": 439}, "D3(BJ)_dispersion's_part_of_PBE0's_value_kJ_per_mol": 4.7}, "the_broken_bond_in_PBE0-D3(BJ)": {"ligand": "Cl", "distances_Å": {"La–Cl": 2.512}, "bond_order": 1.21, "relaxed_force_constant_N_per_m": 178, "ligand's_intrinsic_charge_e": -0.31, "ligand's_Bader_charge_e": -0.7, "electronic_energy_to_part_the_unrelaxed_fragments_kJ_per_mol": 513, "their_relaxation_afterwards_kJ_per_mol": {"the rest": 0, "the ligand": 0}}, "ceilings_on_the_rate": {"method": "A rough ceiling, as no path was searched: the equilibrium constant, times the rate at which the two products would rejoin if every collision of hard spheres 5 Å across did so, and at most kT/h. A barrier to rejoining, a change of spin or the need to line up makes the real rate lower, perhaps by powers of ten. It's the forward rate alone, in the high-pressure limit, so a small molecule at a reactor's pressure can be far slower, and a surface far faster. The rates aren't checked against measurements, and an error of 10 kJ/mol changes one 8-fold at 300 °C. The methods share their entropies, whose error can be tenfold too, and isn't in the spread.", "200 °C": {"log10_of_the_rate_per_s": {"ωB97M-V": -41.0, "PBE0-D3(BJ)": -40.7, "r²SCAN-D4": -41.4, "ωB97M(2)": -40.0, "CCSD(T)": -39.2}, "spread_across_methods_in_powers_of_ten": 2.2, "in_ωB97M-V": {"set_by": "the products' parting", "ΔH_kJ_per_mol": 506, "log10_of_the_prefactor_of_exp(−ΔH/RT)_per_s": 14.8}}, "300 °C": {"log10_of_the_rate_per_s": {"ωB97M-V": -31.3, "PBE0-D3(BJ)": -31.1, "r²SCAN-D4": -31.6, "ωB97M(2)": -30.5, "CCSD(T)": -29.8}, "spread_across_methods_in_powers_of_ten": 1.8, "in_ωB97M-V": {"set_by": "the products' parting", "ΔH_kJ_per_mol": 507, "log10_of_the_prefactor_of_exp(−ΔH/RT)_per_s": 14.8}}, "400 °C": {"log10_of_the_rate_per_s": {"ωB97M-V": -24.5, "PBE0-D3(BJ)": -24.3, "r²SCAN-D4": -24.8, "ωB97M(2)": -23.8, "CCSD(T)": -23.2}, "spread_across_methods_in_powers_of_ten": 1.5, "in_ωB97M-V": {"set_by": "the products' parting", "ΔH_kJ_per_mol": 508, "log10_of_the_prefactor_of_exp(−ΔH/RT)_per_s": 14.9}}}, "species": [{"species": "LaCl", "name": "lanthanum monochloride", "formula": "ClLa", "spin": "singlet", "⟨S²⟩_in_ωB97M-V": 0.358, "spins_tried": ["singlet", "triplet"], "electronic_energies_of_other_low_spins_over_this_one_kJ_per_mol": {"triplet": {"ωB97M-V": 14.1, "PBE0-D3(BJ)": -1.2, "r²SCAN-D4": -2.8, "ωB97M(2)": 13.0}}, "starts_relaxed": {"by the learned potential": 18, "by DFT, until clearly higher": 2}, "in_PBE0-D3(BJ)": {"bonds_to_the_centre": [{"ligand": "Cl", "count": 1, "distances_Å": {"La–Cl": 2.512}, "bond_order": 1.21, "relaxed_force_constant_N_per_m": 178, "ligand's_intrinsic_charge_e": -0.31}], "centre's_charge_e": {"intrinsic": 0.31, "Bader": 0.7}, "centre's_intrinsic_spin_population": 0.0, "dipole_moment_D": 3.88, "highest_filled_level_eV": -4.2, "orbital_gap_eV": 2.44, "zero_point_energy_kJ_per_mol": 2.0, "entropy_at_298_K_J_per_mol_K": 257, "strongest_harmonic_infrared_bands_[cm⁻¹,km/mol]": [[327, 68]], "atoms_Å": "La 0.000 0.000 0.000; Cl -2.480 0.050 -0.393"}}, {"species": "La", "name": "lanthanum atom", "formula": "La", "spin": "doublet", "⟨S²⟩_in_ωB97M-V": 0.862, "spins_tried": ["doublet", "quartet"], "electronic_energies_of_other_low_spins_over_this_one_kJ_per_mol": {"quartet": {"ωB97M-V": 28.7, "PBE0-D3(BJ)": 1.3, "r²SCAN-D4": -3.1, "ωB97M(2)": 28.8}}, "in_PBE0-D3(BJ)": {"centre's_intrinsic_spin_population": 1.0, "dipole_moment_D": 0.0, "highest_filled_level_eV": -3.99, "orbital_gap_eV": 2.34, "zero_point_energy_kJ_per_mol": 0.0, "entropy_at_298_K_J_per_mol_K": 182, "atoms_Å": "La 0.000 0.000 0.000"}}, {"species": "Cl", "name": "chlorine atom", "formula": "Cl", "smiles": "[Cl]", "spin": "doublet", "⟨S²⟩_in_ωB97M-V": 0.752}], "notes_on_the_results": {"doubts": ["In ωB97M-V, LaCl is a mixture of spins (⟨S²⟩ is 0.36, against 0.00 for a pure singlet), and its energy isn't corrected for that.", "The methods disagree on the spin of LaCl: the triplet is lower in PBE0-D3(BJ) and r²SCAN-D4. Every value is for the singlet.", "In ωB97M-V, La is a mixture of spins (⟨S²⟩ is 0.86, against 0.75 for a pure doublet), and its energy isn't corrected for that.", "The methods disagree on the spin of La: the quartet is lower in r²SCAN-D4. Every value is for the doublet."]}, "run_times": ["search over shapes, conformers and spins, with the learned potential OrbMol-v2 (2 atoms): 8 s on 4 vCPUs (AMD EPYC).", "PBE0-D3(BJ) relaxations and vibrations, in the DFT code, 3 runs (1 to 2 atoms): 5 to 252 s each on 4 vCPUs (AMD EPYC, Intel Xeon).", "single points in four functionals, with PBE0's charges and bond orders, in the DFT code, 5 runs (1 to 2 atoms): 7 to 313 s each on 4 vCPUs (AMD EPYC, Intel Xeon).", "PBE0 single points without and with spin–orbit coupling, in the DFT code, 3 runs (1 to 2 atoms): 3 to 35 s each on 4 vCPUs (AMD EPYC).", "CCSD(T) in a triple-zeta basis, and MP2 in a quadruple-zeta one, in the DFT code (2 atoms): 12 s on 8 vCPUs (AMD EPYC).", "CCSD(T) in a triple-zeta basis, and MP2 in a quadruple-zeta one, in the DFT code, 2 runs (1 atoms): 4 to 52 s each on 4 vCPUs (AMD EPYC).", "PBE0-D3(BJ) single points of the two unrelaxed fragments, in the DFT code (1 atoms): 15 s on 4 vCPUs (Intel Xeon)."]}